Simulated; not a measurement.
{"material": "Cr₂AlC on GaN(0001)", "family": "contacts to nitride semiconductors", "design": {"semiconductor": "GaN", "face": "(0001)", "contact": "Cr2AlC"}, "method": "Our DFT code. The contact is strained by up to 7% to fit the semiconductor's face, in up to eight orientations. For each, the learned potential PET-MAD searches where the two crystals end and how their outer atoms lie. Cells are ranked by its interface energy plus its energy for straining 1 nm of the contact. The lowest four, of those within 0.4 J/m² of the lowest, are relaxed in r²SCAN with PAW at 480 eV. Each alternates semiconductor and contact, with no vacuum and two interfaces, which are searched separately. Unless the face is polar, its barrier is the mean of the two. The electrostatic potential in the semiconductor's middle places the bulk's HSE06 band edges against r²SCAN's Fermi level, and the result is the mean over the cells. A cell's k-mesh is shifted to leave out the zone's centre and its other high-symmetry points, so that r²SCAN's narrow gap holds the Fermi level back less. VASP supplied the edges' small steps from the k-mesh to the true extrema, and the valence edge's rise by spin–orbit coupling.", "check_against_measurements": {"summary": "This method failed its comparison with measurements on such contacts. Against published electron barriers of 13 contacts on GaN and AlN, it was 1.16 eV off (root mean square), though studies of n-type and p-type layers differ by more than that among themselves. Within one study, the difference between two contacts was 1.00 eV off, which is worse than the 0.42 eV of predicting none. AlGaN₂, BN, most compounds and interface energies are unchecked. That comparison came before the search was made to favour stoichiometric faces, and a rerun of most of its cases was still worse than predicting none. The calculated gaps of GaN and AlN are 3.15 and 5.61 eV, against a measured 3.43 (Liu et al., MRS Proceedings) and 6.02 (Physical Review B 82, 075208, 2010). So these values are this method's, and aren't known to be a real contact's.", "properties": {}}, "no_result": "2 of its 2 cells gave no result, as their electrons didn't reach self-consistency, their distances or energies were impossible, or their runs were lost.", "run_times": ["structure search with the learned potential PET-MAD, 2 runs (105 to 236 atoms): 606 to 1,139 s each on 16 vCPUs (AMD EPYC).", "r²SCAN relaxation in our DFT code, 2 runs (105 to 236 atoms): 6,974 to 23,843 s each on 16 vCPUs (Intel Xeon).", "a step, with no result: 12,288 s on 60 vCPUs (AMD EPYC).", "a step, with no result: 13,208 s on 16 vCPUs (Intel Xeon)."]}